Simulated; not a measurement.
{"formula": "SrGe2", "space_group": "P-3m1", "property": "an insulator's band gap by Slater's half-occupation idea, a semilocal stand-in for GW", "method": {"name": "the DFT-1/2 method, starting from the crystal as relaxed in r²SCAN", "program": "VASP 6.6.1; Quantum ESPRESSO 7.5 for the free atoms' tabulated potentials", "run_in": "PBEsol-1/2", "in_general": "Ferreira, Marques and Teles's method (2008) adds to PBEsol the change in an atom's potential on losing half an electron, cut off to give the widest gap. It is self-consistent, without spin–orbit coupling. Against Tran and Blaha's measured gaps (2017), ours average 0.3 eV too wide for 32 semiconductors (at worst 1.0), and too narrow for five wide-gap oxides (0.5), seven wide-gap halides (1.0), and copper(I) oxide and halides (0.9). Quantum ESPRESSO's atomic code gives that change in the potential, and VASP the levels. Our own scripts trim the change, add it to the PAW data, choose the shells and radii, and find the band edges.", "caveats": ["Its base functional and its rule for d shells were kept here partly because the alternatives overshot measured gaps further, and this crystal may have been among those compared."]}, "caution": "Some of these results are doubtful; see the notes after them.", "values": {"band_gap_in_PBEsol-1/2_in_eV": 0, "excess_of_the_least_direct_gap_over_the_band_gap_in_PBEsol-1/2_in_eV": null}, "structure": {"cell": {"a": 4.124, "c": 5.166}, "sites": [["Sr", "1a", 0, 0, 0], ["Ge", "2d", "1/3", "2/3", 0.4046]], "relaxed_in": "r²SCAN", "starting_structure": "a measured one from the Crystallography Open Database"}, "notes_on_the_results": {"notes": ["Band gap in PBEsol-1/2, by VASP, on the structure that r²SCAN gave: none, as the valence and conduction bands overlap, by at least 0.16 eV.", "In plain PBEsol, the valence top's projection on the atoms' orbitals is 47% Ge p, 25% Ge s and 21% Sr d. Several sets of shells were tried. Of those that ended with their shells at the top, this one gave the widest gap. Half an electron was taken from Ge 4s.", "The radius was scanned on a coarser k-mesh, where plain PBEsol gives no gap, and its bands overlap by at least 0.43 eV. With Ge 4s's potential cut off at any of 9 radii from 0.45 to 2.99 Å, there is no gap.", "With the correction, the projection is 73% Ge p and 19% Sr d at the valence top, and 49% Ge p and 44% Ge s at the conduction bottom. Both edges have much Ge p in them. The correction lowers all of a shell's orbitals alike, so the method is unreliable for such a gap. The correction of Ge 4s is doubtful, since it ends with much of the conduction bottom and little of the top.", "Band gap in r²SCAN itself, by our DFT code in the ground state: none, as the valence and conduction bands overlap, by at least 0.37 eV. The valence bands' top is at a point near k = (0.05, 0.05, 0.5), and the conduction bands' bottom at M. The bands cross or nearly do, for instance at a point near k = (0.05, 0.05, 0.5). Here k is in the reciprocal axes of the conventional cell."], "on_the_method": {"caveats": ["With the correction, the projection is 73% Ge p and 19% Sr d at the valence top, and 49% Ge p and 44% Ge s at the conduction bottom. Both edges have much Ge p in them. The correction lowers all of a shell's orbitals alike, so the method is unreliable for such a gap."]}}, "run_times": {"this_calculation": ["VASP, PBEsol-1/2 ground state and band-edge search, with the coarser runs that choose the correction (3 atoms, 288 k-points): 13 min on 16 vCPUs (Intel Xeon)."]}}